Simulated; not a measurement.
{"step": "Zr–O + H₂ → Zr–H + H–O", "site": "one of the stack's own Zr–O bonds", "place": "0.3 Å into the monoclinic ZrO₂ from interface 1, monoclinic ZrO₂(001) under amorphous SiO₂", "stack": "monoclinic ZrO₂(001) on amorphous SiO₂", "model": "The clean cell has 267 atoms and is 11.6 × 11.7 Å in the plane. It repeats 13 Å of monoclinic ZrO₂ and 14 Å of amorphous SiO₂, with no vacuum. The periodic stack has 13 Å of monoclinic ZrO₂(001), at its own lattice, and 14 Å of amorphous SiO₂, with two abrupt interfaces and no hydrogen. The glass was melted and quenched between the crystal's faces, with springs to keep the crystal whole, on the learned potential NEP89, and then annealed on the learned potential PET-MAD, while a restraint kept the layers from polarising along the normal. This one was chosen from 8 that r²SCAN relaxed, by their energies, gaps, built-in fields and odd coordinations. It was made with Hf, of which Zr then replaced all. r²SCAN aged it by keeping whichever of 419 local disturbances lowered it, and relaxed its atoms and its period. It is one model of many possible local structures.", "method": "Plane-wave PAW DFT in our DFT code, with waves that fade out about a cutoff of 510 eV and end at 561, the one k-point (¼, ¼, ¼) and 0.01 eV of Gaussian smearing. A model of springs sketched routes for this step, with its possible partners and the sides from which they meet. PET-MAD and another learned potential followed those, and proposed 2 routes. The meta-GGA r²SCAN took a single point at each one's top, and relaxed the ends of each, with all atoms free in a fixed lattice. It ran a climbing-image nudged elastic band of five inner images on 1 of them. The screened hybrid HSE06 then relaxed that route's ends and band again. The values in the double range-separated hybrid HISS are single points on HSE06's structures. The values in r²SCAN+rVV10 and the GGA RPBE are single points on r²SCAN's structures. The periodic images of each stage's fitted dipole are removed by this study's own model of layered dielectrics. Every functional's start, top and end were solved with a search for lower electronic states. This is one step at one site of one model, and another mechanism can be lower. The energies have no vibrations, tunnelling or temperature.", "known_errors": "Against 10 measured activation energies of H₂'s reaction with dangling bonds and of the H's loss, with zero-point terms, HSE06 was 0.35 eV off on average (16% of their size). That missed our marks, but beat predicting no change between like cases. The others' mean misses were: HISS 0.36 eV (17%), r²SCAN 0.39 eV (18%). At the Si and Ge of a channel, its barriers counted from H₂ in the gas were on average 0.33 eV too low (21%), and its energies to free an H atom 0.48 eV too high (18%). Some of the measured barriers count from H₂ dissolved in the oxide, which could move that first error by 0.1 eV (6%) either way. Those are all in Si, SiGe, SiC or SiO₂, and no other material's, passivant's or step's energy was checked. In 162 cases drawn at random, a wider search from another seed found a top over 0.1 eV lower in r²SCAN for 11, by up to 1.05 eV (65% of its barrier). In 124 cases, VASP's r²SCAN barrier on the same structures differed by 0.01 eV on average (0.9%).", "conventions": "The reaction energy is the end's less the start's. Each is this route's own local minimum, with the reactants or the products side by side, and their lowest form can lie well under it. Atoms keep their numbers in the clean stack, but for added ones and the site's own H, which follow those, and z runs across the layers. Each near atom is given in one periodic image, so a bond may cross the cell's edge. An IAO charge is an atom's charge in our DFT code's intrinsic atomic orbitals.", "bonds_in_HSE06": {"broken": ["Zr47–O265", "H268–H269"], "formed": ["Zr41–H268", "Zr47–H268", "O265–H269"]}, "barrier_eV": {"HSE06": 1.62, "HISS": 1.73, "r²SCAN": 1.67, "r²SCAN+rVV10": 1.67, "RPBE": 1.67}, "reverse_barrier_eV": {"HSE06": 0.59, "HISS": 0.65, "r²SCAN": 0.52, "r²SCAN+rVV10": 0.51, "RPBE": 0.57}, "reaction_energy_eV": {"HSE06": 1.03, "HISS": 1.08, "r²SCAN": 1.14, "r²SCAN+rVV10": 1.16, "RPBE": 1.1}, "eV over the neutral site alone and H₂ in the gas": {"start": {"HSE06": 0.08, "HISS": 0.03, "r²SCAN": 0.0, "r²SCAN+rVV10": -0.11, "RPBE": 0.33}, "top": {"HSE06": 1.7, "HISS": 1.76, "r²SCAN": 1.66, "r²SCAN+rVV10": 1.56, "RPBE": 2.0}, "end": {"HSE06": 1.11, "HISS": 1.11, "r²SCAN": 1.14, "r²SCAN+rVV10": 1.04, "RPBE": 1.43}}, "agreement_of_the_functionals": {"spread_of_the_barrier": "0.11 eV, or 7% of HSE06's barrier", "all_give_the_reaction_energy_one_sign": true}, "paths": {"HSE06": {"distance_along_it_angstrom": [0.0, 0.95, 2.21, 3.42, 4.85, 6.03, 7.27], "uncorrected_energy_eV": [0.0, 0.02, 0.07, 0.45, 1.08, 1.62, 1.03], "lengths_angstrom": {"Zr41–H268": [5.18, 4.45, 3.96, 3.55, 2.86, 2.23, 1.92], "Zr47–O265": [2.42, 2.43, 2.44, 2.57, 3.13, 3.38, 3.53], "Zr47–H268": [3.86, 3.33, 3.45, 2.88, 2.24, 2.04, 1.93], "O265–H269": [3.69, 4.13, 3.23, 2.38, 1.97, 1.26, 0.97], "H268–H269": [0.75, 0.75, 0.74, 0.74, 0.75, 0.95, 2.02]}}, "r²SCAN": {"distance_along_it_angstrom": [0.0, 0.88, 2.0, 3.11, 4.68, 6.0, 7.19], "uncorrected_energy_eV": [0.0, 0.02, 0.05, 0.33, 1.07, 1.67, 1.14], "lengths_angstrom": {"Zr41–H268": [5.14, 4.44, 4.04, 3.65, 2.95, 2.22, 1.92], "Zr47–O265": [2.43, 2.43, 2.44, 2.52, 3.06, 3.39, 3.52], "Zr47–H268": [3.84, 3.37, 3.51, 3.04, 2.29, 2.03, 1.94], "O265–H269": [3.66, 4.08, 3.41, 2.55, 1.97, 1.26, 0.97], "H268–H269": [0.75, 0.74, 0.74, 0.74, 0.75, 0.95, 2.0]}}}, "hydrogen's_vibrations_in_r²SCAN": {"moving_atoms_with_all_others_held": ["H268", "H269"], "harmonic_modes_per_cm": {"start": [220, 274, 313, 440, 532, 4348], "top": ["735i", 782, 1071, 1422, 1635, 2012], "end": [590, 952, 985, 1185, 1746, 3602], "H₂ in the gas": [4437]}, "zero_point_energy_to_add_eV": {"barrier": {"H": 0.049, "D": 0.035}, "top_over_H₂_in_the_gas": {"H": 0.15, "D": 0.11}, "reverse_barrier": {"H": -0.132, "D": -0.094}, "reaction_energy": {"H": 0.182, "D": 0.129}}}, "rates": {"about": "Estimates as (kT/h) exp(−barrier/kT), with any zero-point term above, and with no entropy or tunnelling. They are for atoms that already lie as at that end, so the supply of a reactant isn't in them. A barrier under 0.15 eV has none, nor has a path with no top between its ends, or an end that is held or that lies over a dip. The isotope ratio is from the harmonic partition functions of the modes above. An error of 0.1 eV is a factor of 18 at 125 °C, and of 6 at 400 °C.", "forward at 125 °C": {"log10_per_second": {"HSE06": -8.2, "HISS": -9.6, "r²SCAN": -8.8, "r²SCAN+rVV10": -8.8, "RPBE": -8.8}, "spread_in_decades": 1.4, "rate_over_that_with_D_for_every_moving_H": 1.5}, "forward at 400 °C": {"log10_per_second": {"HSE06": 0.7, "HISS": -0.2, "r²SCAN": 0.3, "r²SCAN+rVV10": 0.3, "RPBE": 0.3}, "spread_in_decades": 0.9, "rate_over_that_with_D_for_every_moving_H": 1.7}, "reverse at 125 °C": {"log10_per_second": {"HSE06": 7.1, "HISS": 6.4, "r²SCAN": 8.0, "r²SCAN+rVV10": 8.1, "RPBE": 7.4}, "spread_in_decades": 1.7, "rate_over_that_with_D_for_every_moving_H": 3.5}, "reverse at 400 °C": {"log10_per_second": {"HSE06": 9.7, "HISS": 9.3, "r²SCAN": 10.2, "r²SCAN+rVV10": 10.3, "RPBE": 9.9}, "spread_in_decades": 1.0, "rate_over_that_with_D_for_every_moving_H": 2.3}}, "electrons_in_HSE06": {"gap of monoclinic ZrO₂, eV": 5.21, "start": {"iao_charges": {"H268": -0.02, "H269": 0.03, "Zr47": 1.69, "O265": -0.86}}, "top": {"iao_charges": {"H268": -0.18, "H269": 0.25, "Zr47": 1.61, "O265": -0.83}, "localised orbitals over the valence edge of monoclinic ZrO₂": [{"eV": 0.56, "spin": "both", "filling": 1.0, "largest_shares": {"O265": 0.24, "H268": 0.23, "O129": 0.09, "O266": 0.07}}]}, "end": {"iao_charges": {"H268": -0.27, "H269": 0.42, "Zr47": 1.6, "O265": -0.77}, "localised orbitals over the valence edge of monoclinic ZrO₂": [{"eV": 0.68, "spin": "both", "filling": 1.0, "largest_shares": {"H268": 0.42, "O129": 0.1, "O105": 0.07}}]}}, "ends_in_HSE06": {"start": [{"atom": "H268", "bonds_angstrom": {"H269": 0.747}}, {"atom": "H269", "bonds_angstrom": {"H268": 0.747}}, {"atom": "Zr47", "bonds_angstrom": {"O241": 1.946, "O245": 2.026, "O129": 2.142, "O138": 2.225, "O117": 2.264, "O265": 2.424, "O105": 2.664}}, {"atom": "O265", "bonds_angstrom": {"Si166": 1.632, "Zr41": 2.009, "Zr47": 2.424}, "bond_angles_degrees": [95.5, 109.5, 134.1]}], "end": [{"atom": "H268", "bonds_angstrom": {"Zr41": 1.92, "Zr47": 1.935}, "bond_angles_degrees": [126.9]}, {"atom": "H269", "bonds_angstrom": {"O265": 0.965}}, {"atom": "Zr47", "bonds_angstrom": {"H268": 1.935, "O241": 1.987, "O245": 2.073, "O129": 2.155, "O138": 2.198, "O117": 2.246, "O105": 2.574}}, {"atom": "O265", "bonds_angstrom": {"H269": 0.965, "Si166": 1.675, "Zr41": 2.246}, "bond_angles_degrees": [101.5, 112.7, 117.9]}]}, "near_atoms_in_HSE06_angstrom": {"start": {"H269": [-2.57, 1.23, 0.99], "H268": [-3.23, 0.88, 1.07], "O265": [0.73, 0.09, -0.2], "Zr41": [0.59, -1.23, -1.71], "O145": [-1.03, -1.8, -0.26], "Si166": [1.97, 0.73, 0.63], "O245": [-0.51, 2.14, 1.09], "Zr47": [-0.2, 2.21, -0.91], "O138": [1.88, 2.22, -0.11], "O105": [0.33, 0.53, -2.91], "O129": [-1.93, 1.3, -1.78], "O260": [1.82, 0.52, 2.23], "Si152": [-0.41, -3.17, 0.35], "O116": [-1.29, -1.58, -2.77], "O130": [2.64, -0.99, -2.05], "O227": [0.99, -3.24, -0.47], "O266": [3.33, -0.06, 0.33], "O237": [-0.5, -3.2, 1.97], "O253": [-3.68, -1.03, -0.81], "O117": [1.09, 3.07, -2.56], "Zr37": [-1.54, 0.37, -3.87], "O241": [-1.1, 3.94, -0.93], "Zr43": [-3.93, 1.07, -1.65], "O199": [-1.8, 3.01, 3.18], "Zr45": [2.98, 3.43, -1.6], "O142": [-4.74, -1.32, 1.74], "O231": [-3.94, 0.23, 3.57], "O133": [-5.41, 0.56, -0.04], "O141": [-4.7, 2.89, -0.31]}, "top, those over 0.1 Å from the start": {"H269": [0.0, 0.0, 0.0], "H268": [-0.68, 0.27, -0.6], "O265": [1.06, -0.62, 0.3], "O145": [-1.02, -1.91, -0.27], "Si166": [2.16, 0.5, 0.74], "O138": [1.8, 1.79, -0.28], "O129": [-2.02, 1.44, -1.92], "O260": [2.09, 0.61, 2.35], "Si152": [-0.4, -3.28, 0.35], "O227": [0.99, -3.41, -0.46], "O266": [3.59, -0.13, 0.45]}, "end, those over 0.1 Å from the start": {"H269": [0.28, -0.6, 0.9], "H268": [-0.45, 0.25, -0.78], "O265": [1.14, -0.74, 0.48], "Zr41": [0.56, -1.14, -1.65], "O145": [-0.98, -1.9, -0.24], "Si166": [2.21, 0.51, 0.79], "O245": [-0.47, 1.99, 1.06], "Zr47": [-0.23, 2.16, -0.99], "O138": [1.8, 1.7, -0.29], "O129": [-2.02, 1.43, -1.95], "O260": [2.13, 0.65, 2.38], "Si152": [-0.39, -3.31, 0.35], "O130": [2.61, -0.89, -1.98], "O227": [1.0, -3.46, -0.43], "O266": [3.61, -0.16, 0.48]}}, "run_times": ["r²SCAN relaxation in our DFT code (267 atoms): 86 s on 16 vCPUs (AMD EPYC).", "r²SCAN single point with a search for lower states in our DFT code, 4 runs (267 to 269 atoms): 264 to 605 s each on 16 vCPUs (AMD EPYC, Intel Xeon).", "sketches of the reaction's routes from a model of springs: 5 s on 2 vCPUs (AMD EPYC).", "searches for saddles and their ends with a learned potential, and not DFT (269 atoms): 25 s on one shared H100.", "r²SCAN single point in our DFT code, 2 runs (269 atoms): 75 to 215 s each on 16 vCPUs (Intel Xeon).", "r²SCAN relaxation of a reaction's end in our DFT code, 4 runs (269 atoms): 171 to 458 s each on 16 vCPUs (AMD EPYC, Intel Xeon).", "search of the reaction's routes with the learned potential PET-MAD (269 atoms): 638 s on 16 vCPUs (Intel Xeon).", "r²SCAN elastic band in our DFT code (269 atoms): 2,089 s on 16 vCPUs (AMD EPYC).", "HSE06 relaxation in our DFT code (267 atoms): 598 s on 16 vCPUs (AMD EPYC).", "HSE06 single point with a search for lower states in our DFT code (267 atoms): 864 s on 32 vCPUs (AMD EPYC).", "HSE06 relaxation of a reaction's end in our DFT code, 2 runs (269 atoms): 687 to 1,876 s each on 16 vCPUs (AMD EPYC, Intel Xeon Platinum 8175M).", "HSE06 elastic band in our DFT code (269 atoms): 3,094 s on 32 vCPUs (AMD EPYC).", "HSE06 single point with a search for lower states in our DFT code, 3 runs (269 atoms): 49 s each on one H100.", "HISS single point with a search for lower states in our DFT code, 4 runs (267 to 269 atoms): 66 to 72 s each on one H100.", "RPBE single point with a search for lower states in our DFT code, 4 runs (267 to 269 atoms): 152 to 471 s each on 16 vCPUs (AMD EPYC, Intel Xeon).", "r²SCAN+rVV10 single point with a search for lower states in our DFT code, 4 runs (267 to 269 atoms): 170 to 698 s each on 16 vCPUs (AMD EPYC, Intel Xeon).", "r²SCAN displacements of hydrogen in our DFT code, 3 runs (269 atoms): 649 to 713 s each on 16 vCPUs (Intel Xeon)."]}